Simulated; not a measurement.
{"formula": "TaMn3Rh4", "space_group": "P4/mmm", "property": "orbital make-up of the electronic states", "method": {"name": "r²SCAN, with Löwdin's projections of the states", "program": "our DFT code", "known_error": "In our tests on 61 crystals, our DFT code and VASP agreed within 0.05 eV on a centre and 1 point on a share nine times in ten, but another choice of orbitals often changes a share by 10 to 60% of itself, and typically moves a centre by 0.1 eV, or by 0.3 for an early metal's d and 0.7 for a metal's p."}, "notes": ["Our DFT code projects the states on free atoms' orbitals, made orthogonal by Löwdin's method, and our own script averages over energy, so counts and shares are approximate.", "A shell's centre is the mean energy of the middle 80% of its filled states, over all its element's atoms, and its marks are the means around their 10% and 90% points. Its count includes its share of the bonds, so a formally empty shell has one too.", "Energies are from the Fermi level, and states are counted down to −12 eV, or −17 for Ta 5d. A shell may have gaps between its marks, so its centre is a mean and needn't be a level. Weight in a distant band can pull a mark far out, and the centre too.", "Densities of states are of both spins, and are converged to about 5%, except beside narrow peaks and in dips. Those at the Fermi level are averaged over about 0.1 eV, so beside a steep edge they take in its tail.", "The rest of the states lies in shells that aren't named, such as most elements' outer s, or in no orbital, as between the atoms. Most metals' empty p shells aren't projected on, so their neighbours' counts and shares take in part of that weight.", "These states are calculated without spin–orbit coupling, which would split Ta 5d.", "The remaining notes are on the crystal's structure and ground state.", "r²SCAN can give a metal moments that are too large, or that the real one lacks, and can choose the wrong order.", "r²SCAN's large moments on Mn made several metals' volumes over 5% too large in our tests."], "structure": {"cell": {"a": 4.35, "c": 6.162}, "sites": [["Ta", "1a", 0, 0, 0], ["Mn", "1b", 0, 0, 0.5], ["Mn", "1c", 0.5, 0.5, 0], ["Mn", "1d", 0.5, 0.5, 0.5], ["Rh", "4i", 0, 0.5, 0.2482]], "relaxed_in": "r²SCAN", "starting_structure": "a calculated one from the Alexandria database"}, "values": {"filled_shells": {"Ta 5d": {"electrons_per_atom": 3.7, "centre_eV": -3.58, "lower_mark_eV": -5.3, "upper_mark_eV": -1.1}, "Mn 3d": {"electrons_per_atom": 5.5, "centre_eV": -2.85, "lower_mark_eV": -4.8, "upper_mark_eV": -1.2}, "Rh 4d": {"electrons_per_atom": 8.4, "centre_eV": -3.0, "lower_mark_eV": -4.9, "upper_mark_eV": -1.2}}, "states_at_the_fermi_level_per_eV_per_atom": 0.21, "mean_states_per_eV_per_atom_in_ranges_from_the_fermi_level": {"−1.5 to 0 eV": 0.77, "−0.3 to 0 eV": 0.24, "0 to 0.3 eV": 0.19, "0 to 1.5 eV": 0.6}, "shares_at_the_fermi_level_percent": {"Rh 4d": 31, "Ta 5d": 19, "Mn 3d": 18, "the rest": 32}, "states_at_the_fermi_level_per_eV_per_atom_of_its_element": {"Ta 5d": 0.3, "Mn 3d": 0.1, "Rh 4d": 0.13}}, "ground_state": {"method": "r²SCAN", "program": "our DFT code", "energy_above_hull_meV_per_atom": 0, "magnetic_order": "ferromagnetic"}, "notes_on_the_results": {"notes": ["Within 1.5 eV of the Fermi level the density of states, per eV and atom and averaged over about 0.1 eV, is highest (1.48) at the lower end of that range. Within 1.5 eV of the Fermi level it is lowest (0.19) at +0.25 eV."]}, "run_times": {"this_property": ["Our DFT code, r²SCAN single point with density of states (8 atoms, 384 k-points, 2,475-point k-mesh for the density of states, spin-polarised): 33 s on 16 vCPUs (AMD EPYC)."]}}